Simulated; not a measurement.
{"formula": "VFeIrGa", "space_group": "F-43m", "property": "magnetic moments under pressure", "method": {"name": "r²SCAN, from cells of slightly less and more volume with the shape and atoms relaxed, at 0 K", "program": "dft", "known_error": "In our tests of r²SCAN on three strongly magnetic metals, the net moment's fall with pressure was within 12% of the measured one in two of them, but three times too small in YFe₂, and in 29 crystals whose d ln m/d ln V was 1 or more, another meta-GGA found no magnetic order in half, and typically differed by a factor of two in the rest."}, "notes": ["The values leave out spin–orbit coupling.", "The remaining notes are on the crystal's structure and ground state.", "r²SCAN puts the magnetic metals Cr, Fe and Co too low in energy beside many of their compounds, so one that has been made can seem unstable, most of all where that element is among its competing phases.", "r²SCAN can give a metal moments that are too large, or that the real one lacks, and can choose the wrong order."], "caution": "The crystal's structure or ground state is in some doubt; see the notes after the results.", "values": {"log_moment_slope_with_log_volume": 1.61, "hydrostatic_bulk_modulus_GPa": 212}, "structure": {"cell": {"a": 5.95}, "sites": [["V", "4a", 0, 0, 0], ["Fe", "4c", 0.25, 0.25, 0.25], ["Ir", "4d", 0.75, 0.75, 0.75], ["Ga", "4b", 0.5, 0.5, 0.5]], "relaxed_in": "r²SCAN", "starting_structure": "a calculated one from the Open Quantum Materials Database"}, "ground_state": {"method": "r²SCAN", "program": "dft", "energy_above_hull_meV_per_atom": 14, "magnetic_order": "antiferromagnetic"}, "notes_on_the_results": {"notes": ["With 2% less and more volume (steps of 0.02 in ln V), and the shape and atoms relaxed, in the same magnetic order, the pressure changes by +4.44 and −4.05 GPa, which is a bulk modulus of 212 GPa.", "The integral of the spin density's size, which is 0.77 μB per atom, changes by −3.27% when squeezed and by +3.17% when stretched, so d ln m/d ln V is 1.61.", "The remaining notes are on the crystal's structure and ground state.", "In its magnetic order, a distortion strains the crystal by up to 2.2%, which is averaged out in the structure that is given."]}, "run_times": {"this_property": ["r²SCAN relaxation in a fixed cell, 7 runs (8 atoms, 810 k-points, spin-polarised, 1 step): 13 to 28 s each on 16 vCPUs (Intel Xeon), summing to 2.5 min."]}}